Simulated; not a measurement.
{"formula": "MoCr8", "space_group": "I4/mmm", "property": "magnetic ground state among collinear orders", "method": {"name": "r²SCAN", "program": "dft", "known_error": "On metals of V to Ni other than oxides and halides in our tests, it told rightly whether a magnet has a net moment or is an antiferromagnet in 82 of 96, made strong magnets' net moments 14% too large on average, and gave moments to 13 of 22 that have no magnetic order. Its competing phases and elements may have used any of our builds. Put on one zero, their energies agreed within 0.13 meV per atom in nine of ten, but about one magnetic run in fifty ended in another state."}, "notes": ["The moments are spins alone, and a site's is that within a sphere whose radius is about 0.4 of its atom's shortest bond.", "A label such as Cr1 counts that element's sites, in the structure's order.", "r²SCAN puts the magnetic metals Cr, Fe and Co too low in energy beside many of their compounds, so one that has been made can seem unstable, most of all where that element is among its competing phases.", "Plain r²SCAN's moments in the antiferromagnetic metals that we tested were about right where the measured ones are large, but 1 to 2 μB too high where those are about 2 μB or less. Plain r²SCAN also gives moments, small or large, to many metals that have no magnetic order.", "r²SCAN's large moments on Cr made several metals' volumes over 5% too large in our tests."], "caution": "Some of these results are doubtful; see the notes after them.", "values": {"magnetic_order": "antiferromagnetic", "kind_of_order_is_decided_in_this_method": true, "net_moment_μB_per_formula_unit": 0.0, "site_moments_μB": {"Mo": [1.08, -1.08], "Cr1": [2.26, -2.26], "Cr2": [2.53, -2.53]}, "list_of_orders": [{"order": "the ground state's order (spins opposed in all of the Cr2–Cr2 pairs at 2.56 Å, all of the Cr1–Cr1 pairs at 2.56 Å and all of the Cr1–Mo pairs at 2.59 Å)", "energy_meV_per_magnetic_atom": -383}, {"order": "spins opposed in all of the Cr2–Cr2 pairs at 2.56 Å and none of the Cr1–Cr1 pairs at 2.56 Å (no moment on Mo and 0.3 to 1.8 μB on Cr)", "energy_meV_per_magnetic_atom": -41}, {"order": "spins opposed in none of the Cr2–Cr2 pairs at 2.56 Å, none of the Cr1–Cr1 pairs at 2.56 Å and all of the Cr1–Mo pairs at 2.59 Å (0.5 μB on Mo and 1.1 μB on Cr)", "energy_meV_per_magnetic_atom": -2.2}, {"order": "no moments", "energy_meV_per_magnetic_atom": 0}]}, "structure": {"cell": {"a": 8.939, "c": 2.983}, "sites": [["Mo", "2a", 0, 0, 0], ["Cr", "8h", 0.3325, 0.3325, 0], ["Cr", "8i", 0.3354, 0, 0]], "relaxed_in": "r²SCAN", "starting_structure": "a calculated one from the Alexandria database"}, "ground_state": {"method": "r²SCAN", "program": "dft", "energy_above_hull_meV_per_atom": 59}, "notes_on_the_results": {"notes": ["By their coarse meshes of k-points, the list's energies can be several meV off.", "Spins are opposed in all of the Cr2–Cr2 pairs at 2.56 Å and in all of the Cr1–Cr1 pairs at 2.56 Å. The spins form alternating (001) layers, 1.5 Å apart.", "This is the lowest state found from 47 collinear starts. The list's distances and energies, per Cr, are from rougher runs with fewer k-points, on one structure close to the final one. With the two compared states relaxed and with the full k-points, this state lies 245 meV per Cr below the state without moments."]}}